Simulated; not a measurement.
{"formula": "HgCdSe2", "space_group": "I-42d", "property": "surface energy and band edges", "of": {"face": "(1 0 2)", "termination": "HgCdSe2, with HgCdSe2 at 2.17 Å beneath it as cut"}, "method": {"name": "r²SCAN+rVV10 on a slab, with HSE06 for the band edges that are marked so", "program": "dft", "known_error": "In our tests on ten faces, ionisation energies were on average 0.4 eV off in HSE06 and 0.8 in r²SCAN, and up to 1.1 and 1.7 too low (MgO), and seven faces' affinities 0.3 and 0.4 eV off on average, and up to 0.9 and 1.2; the surface energy is untested."}, "notes": ["The cut breaks 3.8 Cd–Se (2.64 Å) and 3.8 Hg–Se (2.66 Å) bonds per nm², for the two new faces together.", "The slab is bare and stoichiometric. A learned potential (PET-OMat) chose its cut and starting positions, from which r²SCAN+rVV10 relaxed it, with its middle held. A reconstruction may have been missed.", "The remaining notes are on the crystal's structure and ground state.", "The ground state's two gaps alone don't show whether spin–orbit coupling has inverted the bands."], "caution": "Some of these results are doubtful; see the notes after them.", "structure": {"cell": {"a": 6.117, "c": 12.268}, "sites": [["Hg", "4a", 0, 0, 0], ["Cd", "4b", 0, 0, 0.5], ["Se", "8d", 0.2531, 0.25, 0.125]], "relaxed_in": "r²SCAN+rVV10", "starting_structure": "a calculated one from the Alexandria database", "slab": {"atoms": 64, "thickness_A": 17.3, "surface_cell": {"a": 6.12, "b": 17.33, "gamma": 90.0}}}, "values": {"surface_energy_J_per_m2": 0.38, "ionisation_energy_eV": 5.73, "electron_affinity_eV": 5.57, "ionisation_energy_hse06_eV": 6.0, "electron_affinity_hse06_eV": 5.33, "gap_at_face_eV": 0.16, "tensile_surface_stress_averaged_over_directions_N_per_m": 0.3, "outer_atoms_move_out_from_slab_middle_A": {"Se": 0.22, "Cd": -0.56, "Hg": -0.57}}, "ground_state": {"method": "r²SCAN+rVV10", "program": "dft", "energy_above_hull_meV_per_atom": 17, "magnetic_order": "none"}, "notes_on_the_results": {"notes": ["The values leave out spin–orbit coupling, which takes the crystal's gap from 0.16 to 0.06 eV, and can move both band edges. If it inverts the bands, the real face may have states that cross the gap.", "The remaining notes are on the crystal's structure and ground state.", "In r²SCAN+rVV10, a gap as narrow as this crystal's is often half the real one, or less."]}, "run_times": {"this_property": ["The learned potential PET-OMat, first guess at the structure, which DFT may not use (8 atoms): 9 s on 4 vCPUs (Intel Xeon).", "The learned potential PET-OMat, screening and relaxations of candidate slabs, 3 runs (at most 128 atoms): from 43 s (1 face) to 5.2 min (13 faces) on 16 vCPUs (AMD EPYC), summing to 7.5 min.", "r²SCAN+rVV10 relaxation in a fixed cell, 10 runs (cell with vacuum): from 48 s (24 atoms, 9 k-points, 6 steps) to 5.7 min (64 atoms, 8 k-points, 8 steps) on 16 vCPUs (Intel Xeon), summing to 26 min.", "r²SCAN+rVV10 single point, 22 runs: from 18 s (8 atoms, 160 k-points) to 5.5 min (64 atoms, 36 k-points, cell with vacuum) on 16 vCPUs (Intel Xeon), summing to 44 min.", "r²SCAN+rVV10 single point, 3 runs: from 16 s (8 atoms, 128 k-points) to 84 s (16 atoms, 105 k-points) on 4 vCPUs (Intel Xeon), summing to 3.0 min.", "r²SCAN+rVV10 single point with band energies, 5 runs (cell with vacuum): from 91 s (40 atoms, 16 k-points, bands at 20 k-points) to 5.2 min (64 atoms, 15 k-points, bands at 17 k-points) on 16 vCPUs (Intel Xeon), summing to 20 min.", "r²SCAN+rVV10 single point with band energies (8 atoms, 75 k-points, bands at 1 k-point): 15 s on 4 vCPUs (Intel Xeon).", "HSE06 single point, 6 runs: from 20 s (8 atoms, 75 k-points) to 16 min (48 atoms, 6 k-points, cell with vacuum) on 16 vCPUs, summing to 46 min.", "HSE06 single point with band energies (8 atoms, 75 k-points, bands at 3 k-points): 35 s on 16 vCPUs (AMD EPYC).", "Together these used 39 vCPU-hours.", "These runs were for 5 cuts of its faces together."]}}